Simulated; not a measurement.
{"material": "amorphous Hf₅₀Mg₂₆Al₂₄ oxynitride with 50% N", "nominal_atomic_percent": {"Al": 10.45, "Hf": 21.78, "Mg": 11.32, "N": 28.22, "O": 28.22}, "how_its_cells_were_made": "The learned potential PET-MAD-S 1.6 cooled 6 melts of about 101 atoms (starting temperature 4100 to 4400 K) at 91 to 98 K/ps, with its pressure corrected to DFT's, to 45% of their starting temperature, and then to 300 K in a few ps. VASP, in r²SCAN+rVV10 without spin, then relaxed each glass's atoms and volume at 0 K. Springs kept the hot anions from pairing. So fast a quench leaves more disorder than a real glass has, and the composition may really crystallise or unmix.", "cell": "Number 6 of 6. One cell's values scatter about the glass's.", "atoms_in_the_cell": {"Al": 11, "Hf": 22, "Mg": 12, "N": 29, "O": 29}, "structure": {"method": "A learned potential's quench, last relaxed in r²SCAN+rVV10 by our DFT code.", "cubic_cell_side_angstrom": 10.742, "positions_angstrom": {"Al": [[3.15, 10.53, 9.15], [6.58, 6.53, 0.26], [4.3, 7.85, 10.04], [4.38, 2.96, 5.17], [5.43, 3.83, 0.07], [7.84, 8.67, 4.14], [3.51, 0.03, 1.61], [7.12, 0.51, 5.81], [7.49, 7.08, 7.09], [10.61, 2.58, 9.36], [9.4, 6.01, 5.98]], "Hf": [[1.63, 6.38, 4.29], [4.06, 4.63, 2.65], [2.06, 5.31, 10.14], [2.37, 7.68, 7.29], [9.58, 7.0, 1.62], [10.21, 4.12, 0.88], [7.21, 4.58, 2.86], [9.84, 3.96, 4.11], [1.63, 4.51, 7.04], [10.18, 9.15, 6.09], [4.85, 5.22, 7.97], [9.72, 1.65, 6.69], [9.51, 1.0, 3.39], [1.82, 2.55, 3.76], [1.04, 1.38, 0.86], [7.02, 3.48, 5.62], [7.52, 1.88, 10.73], [6.31, 1.47, 2.96], [9.08, 9.91, 0.8], [1.96, 1.33, 6.64], [10.03, 6.95, 9.3], [5.55, 1.77, 7.79]], "Mg": [[1.49, 9.96, 3.56], [3.17, 2.51, 9.68], [8.05, 9.75, 8.3], [0.29, 9.88, 9.1], [5.88, 10.07, 10.6], [4.85, 7.13, 5.06], [7.98, 4.86, 9.26], [1.44, 8.04, 1.05], [5.27, 8.75, 7.61], [4.37, 10.46, 5.5], [4.08, 7.65, 1.97], [6.32, 9.05, 2.21]], "N": [[5.59, 8.07, 0.57], [0.25, 5.26, 5.36], [5.25, 3.54, 6.8], [7.68, 2.09, 6.96], [0.02, 2.69, 2.4], [5.6, 1.49, 4.99], [1.17, 3.25, 10.54], [8.41, 6.4, 10.71], [8.37, 8.62, 2.28], [5.33, 0.07, 1.8], [2.57, 3.07, 5.69], [1.16, 6.26, 8.4], [5.96, 5.25, 9.72], [9.18, 5.11, 2.44], [3.08, 4.31, 8.57], [5.66, 2.3, 9.74], [8.02, 2.65, 3.85], [3.49, 1.13, 7.93], [8.83, 5.96, 7.75], [2.78, 0.61, 10.73], [8.65, 7.79, 5.59], [0.4, 2.81, 7.65], [6.44, 3.12, 1.54], [7.76, 10.67, 10.08], [10.43, 8.58, 0.04], [10.64, 2.07, 4.93], [0.33, 5.92, 0.36], [8.25, 4.94, 5.01], [9.0, 3.22, 10.13]], "O": [[2.79, 9.18, 2.13], [2.06, 9.26, 8.56], [2.5, 0.27, 5.04], [5.52, 4.37, 4.2], [5.96, 10.52, 6.97], [5.93, 6.4, 6.57], [3.95, 8.62, 6.16], [0.68, 7.38, 2.83], [10.39, 10.12, 4.36], [4.54, 9.51, 9.34], [3.0, 7.06, 0.26], [6.09, 8.27, 3.99], [6.96, 8.22, 8.26], [10.61, 0.86, 9.97], [8.64, 10.53, 6.56], [7.63, 10.58, 4.18], [3.76, 4.18, 0.68], [1.15, 8.05, 5.65], [3.88, 2.75, 3.36], [3.65, 6.53, 3.48], [2.9, 6.01, 6.08], [9.86, 8.67, 8.11], [5.86, 5.73, 1.85], [4.06, 7.14, 8.46], [8.14, 0.95, 1.77], [2.03, 4.57, 3.2], [0.33, 0.12, 7.15], [10.6, 0.01, 1.88], [2.23, 0.96, 2.54]]}}, "density": {"method": "The volume that VASP's r²SCAN+rVV10 gave after the learned potential's quench.", "known_error": "It was 4% from the measured density (root mean square) in 45 oxide glasses and dense films.", "g_per_cm3": 7.22}, "thermal_conductivity": {"method": "Calculated by the harmonic theory of Allen and Feldman, in r²SCAN+rVV10 without spin, by our plane-wave PAW DFT code. That relaxed the cell's atoms again at its volume, to 0.003 eV/Å, and found its force constants by perturbation theory, at 500 eV and Γ. They were interpolated to 4×4×4 wavevectors, with the long-ranged forces of the Born charges. A mode's diffusivity sums its couplings to the others by the heat flux, and we gave that sum's delta function a Gaussian's standard deviation of 1.3 meV, which is four spacings of the lower half of the modes. The modes have Bose–Einstein statistics, and the structure is frozen at every temperature. Anharmonicity, the long free paths of sound waves, any electrons' heat and a film's interfaces are left out.", "known_error": "It usually reads low, and it failed its check on films. For about 55 bulk oxide glasses at room temperature, it gave a median 0.8 of the measured value, and 0.65 to 1.1 for eight in ten. About a quarter of those were measured as diffusivities, which we multiplied by our own heat capacities. For 19 oxide and nitride films the median was 0.8 too, but that range was 0.5 to 1.6, and it predicted the changes between one laboratory's films no better than assuming none. In–Zn and In–Ga–Zn oxides read 0.45 to 0.75, and no oxide of Hf or Zr could be checked. Other temperatures are nearly unchecked, and the cold values can be much lower still, as Si₃N₄'s was at 100 K.", "at_300_k_w_per_m_k": 0.862, "along_x_y_and_z_at_300_k_w_per_m_k": [0.885, 0.83, 0.872], "by_temperature_w_per_m_k": {"100 K": 0.375, "150 K": 0.545, "200 K": 0.682, "250 K": 0.786, "300 K": 0.862, "400 K": 0.959, "500 K": 1.01, "600 K": 1.05}}, "dielectric_response": {"method": "Perturbation theory in r²SCAN+rVV10 by our DFT code, on a shifted 2×2×2 mesh, with the ions' part from the harmonic modes at Γ. One soft mode can dominate that part in a cell.", "known_error": "These weren't themselves checked against measurements. In 356 oxide cells both constants were a median 2% above those of a method in VASP, whose static constant erred by about 25% against measured oxides. That one was 1.6 to 1.8 times too high for five of nine films with much La or Zr, and only 0.4 to 0.6 of the four highest measured constants, those of Nb₂O₅, SrTa₂O₆, LaLuO₃ and a bismuth borate.", "electronic_dielectric_constant": 5.0, "static_dielectric_constant": 17.8, "mean_born_charges_e": {"Al": 2.77, "Hf": 4.54, "Mg": 2.17, "N": -2.97, "O": -2.42}}, "run_times": ["r²SCAN+rVV10 relaxation, perturbation theory with a field and Allen–Feldman sums in our DFT code (103 atoms): 751 s on 16 vCPUs (AMD EPYC)."]}